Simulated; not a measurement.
{"title": "A matched pair for the selective deposition of Mo: Mo(CO)₆, with benzotriazole as the inhibitor, on Mo(110) and on Si₃N₄", "precursor": "Mo(CO)₆ [hexacarbonylmolybdenum]", "inhibitor": "benzotriazole", "co-reactant": "H₂ [hydrogen]", "series": ["Selective deposition: Mo(CO)₆ [hexacarbonylmolybdenum], after each inhibitor, on two surfaces. The first is bare Mo(110), and the second is amorphous Si₃N₄ with 4.3 NH₂ and 4.3 NH per nm²"], "method": "Plane-wave PAW DFT, on periodic slabs. Learned potentials quenched any glass and proposed the poses and paths, and r²SCAN+rVV10 refined the lowest, so it gives the structures, bond lengths and charges. The other functionals' energies are single points on those structures, with hybrids only where the slab has a gap. A lower pose or path may exist, and only a few sorts of first reaction were searched. On a layer those were up to three sorts at what is left of the surface, and one attack on the inhibitor.", "known_errors": "Such calculations failed our test of whether they predict a measured selectivity. A kinetic rule, which we fixed beforehand, turned their energies into a call of growth on one surface, on the other, or with no selectivity. It was right for 22 of 50 published cases (44%), where always saying “no selectivity” is right for 25. Of the 25 selective cases it got 6 and had 3 backwards, and it called 9 of the other 25 selective. Where all the functionals agreed it was right for 19 of 38. On 24 further cases it got 11, as does that same guess. This tests the slabs, the energies and that rule together, and says nothing of any one energy's accuracy. The simpler comparisons of rates that are given here weren't tested themselves, and neither they nor the methods' agreement should be read as a forecast of whether or where a film grows. Each surface is one small, ideal patch, which is taken to stay as it is. A rate is that of the most reactive site that was found, however scarce, so a face with few such sites can seem as reactive as one with many. Steps, grain boundaries, dirt, later reactions, the precursor's decomposition in the gas and the growth of nuclei are left out, so a ratio of first steps' rates isn't a film's selectivity. This method's transition states missed our check against measurements: r²SCAN+rVV10 put 18 of 19, mostly of small molecules on silicon and metals, lower against the gas than experiments do, and was off by 0.38 eV on average (76% of their mean size, or 3.7 decades in a rate at 250 °C), and rev-vdW-DF2 by 0.30 eV (59%). A second check judged r²SCAN+rVV10's mean errors by pass marks that we fixed beforehand. Its measurements are mostly of small molecules, and its desorptions mostly of weakly bound ones, near 200 K. The 55 free-energy barriers to desorption from metals were 22% off, mostly too high, which passes, but is no better than guessing one value for all (rev-vdW-DF2 was 30% off, mostly too low, and misses). Without Au and Ag r²SCAN+rVV10's error is 32%, which would miss. The 31 on bare oxides and graphite were 18% off, which passes (rev-vdW-DF2 was 29% off, and misses). The 20 prefactors of desorption were 1.5 decades off, mostly too high, which only just passes, but is no better than guessing one value for all. The 16 free-energy barriers to a first reaction on metals were 26% off, mostly too low, which misses (rev-vdW-DF2 was 26% off, mostly too low, and misses). The 14 free-energy barriers to a layer's decomposition on metals were 51% off, mostly too high, which misses, and is no better than guessing one value for all (rev-vdW-DF2 was 50% off, and misses). The worst was four times too high, in a perfect layer that left its fragments no free site, and 3 more layers gave no value. The 10 chances that a precursor reacts at a collision were 4.2 decades off, too high in 8, which misses, and is no better than guessing one value for all (rev-vdW-DF2 was 4.0 decades off, too high in 8, and misses). About half of those references are our estimates from the dose that saturates a face, whereas the calculation is for its best site. The 12 chances that H₂ or CH₄ reacts at a collision with a metal were 1.6 decades off, too high in 12, which passes (rev-vdW-DF2 was 1.0 decades off, too high in 10, and passes). The 43 full layers' densities were 27% off, which misses. On metals the outcome was right for 42 of 43 molecules that react on heating, and 18 of 27 that leave whole, which misses. Another 5 of its slowest cases hadn't ended. No rate was checked for a precursor of Mo, Ru or Hf, on a native oxide, or for any precursor on a layer. The Si₃N₄ slab isn't in its lowest form. The values here count from the slab as it was prepared, unless they say otherwise.", "definitions": "Energies are electronic ones, in eV, with no zero-point term. A binding energy, a top and a reaction energy count from the surface and the molecule apart, and are negative where they lie lower. A reaction's top is its highest saddle, or what stands in for one, and its products may lie higher still. Its barrier is that top above the whole molecule's bound state, as it's given. No barrier was searched between that state and the gas or a path's start, so the desorption barrier is taken as the binding's size. A reaction's values are those of the site where its path was followed, and its product may lie lower at another. A table of the fastest reaction's rates takes each method's own fastest at each temperature. But on a layer each reaction's way in from the gas was followed too, and gives the top where it's the harder step. A layer's loss counts from the intact layer, with any co-reactant apart. It's that of one of the better-held molecules, so a weaker one may go sooner, and the last ones later. A method that has no value for it is given r²SCAN+rVV10's in the fates. Those and the uptakes are a freshly dosed layer's, before any co-reactant. A star marks what is bound to the surface, and ·H a molecule or ligand that has taken up a hydrogen.", "rates": {"about": "Rates are by transition-state theory, from each named method's energies on r²SCAN+rVV10's structures, with a value for each temperature. The spread is the range of the methods' logarithms. rev-vdW-DF2 and optB88-vdW are close kin, so their agreement shows little. Gases are ideal, with their translation, rigid rotation, symmetry number and spin. Calculated vibrations are r²SCAN+rVV10's harmonic ones, of the whole molecule and of the surface's light atoms that it engages. A small imaginary one counts as real, and any under 50 cm⁻¹ is raised to that. Vibrations from the clean face are r²SCAN+rVV10's harmonic ones for the same sort of state without the inhibitor, so they leave out any entropy that crowding takes. Estimated vibrations come from a rule of ours, which turns a gas's rigid motions into soft vibrations and is fitted to calculated ones, so their prefactors are only typical ones. On 919 calculated states, most of them outside that fit, it misses the free energy's thermal part by 12% on average (about 13-fold in a rate at 280 °C), and by far more with bulky ligands, so it's shifted to match a like calculated state where there is one. For a bulky precursor that is bonded or reacting on an insulator's layer, that shift instead comes from fits of ours to how tightly its structure is held, made on about 4,000 calculated states. With each face left out in turn, they miss those states' thermal part by 5% on average (about threefold in a rate at 250 °C). They're less sure in the most crowded states, and at a top that is no saddle. On a conductor's layer the same fits are used, and are less sure, since they were made on insulators. They're corrected there by half of their mean miss on the clean face, for that precursor or else for others. Every site is taken to cover 0.2 nm², to match the calculated one, to ignore its neighbours and to trap each molecule that strikes it while it's empty. Desorption follows from that by detailed balance. “At once” marks a constant over kT/h, about 10¹³ s⁻¹, where this theory fails and no spread is given. A reaction's rate is how fast an unreacted site is converted for good, if that were its only reaction. A product can fall back until its by-product leaves, or until a further step uses it up, which is assumed to take a second. Only the time that a site spends unreacted is counted, so a rate can exceed that step's. A layer's group that leaves as a molecule counts as lost only once it's in the gas. An H atom that splits off an arriving molecule on a metal is assumed not to return. The rate includes the wait for a molecule, so it can't exceed the collisions, and methods that all reach that limit may still differ on the barrier. Tunnelling, other conformers and a weakly bound molecule's free gliding are left out, so the spread isn't the whole error. These are single steps on an ideal face, and not rates of growth.", "celsius": [150, 250, 350], "pressures_Pa": {"precursor": 10, "inhibitor": 100, "co-reactant": 100}}, "surfaces": {"Mo(110)": {"is": "bare Mo(110)", "work_function_eV": {"r²SCAN+rVV10": 4.74}}, "Si₃N₄": {"is": "amorphous Si₃N₄ with 4.3 NH₂ and 4.3 NH per nm²", "note": "This is one patch of 1.2 nm² of one glass, whose sites differ from each other and from other patches'. Its top has tetrahedra that share an edge, which may be unusually reactive.", "slab's_band_edges_from_the_vacuum_eV": {"r²SCAN+rVV10": {"highest_filled": -4.53, "lowest_empty": -0.76}, "HSE06-D3(BJ)": {"highest_filled": -5.15, "lowest_empty": -0.75}}}}, "precursor_on_the_clean_surfaces": {"Mo(110)": {"cell": "1.12 nm², 64 atoms before the gas, 3×3 k-points and 540 eV", "doubts": ["Some of these results are doubtful; see the notes after them."], "whole_molecule": {"held_by": "9 bonds between its C and the face's Mo, 4 bonds between its Mo and the face's Mo and 5 bonds between its O and the face's Mo", "shortest_distances_Å": {"its C to the face's Mo": 2.02, "its Mo to the face's Mo": 2.69, "its O to the face's Mo": 2.12}, "its_most_stretched_bond": "Mo–C, by 22%", "bader_charge_of_the_bound_molecule_e": -3.18, "binding_energy_eV": {"r²SCAN+rVV10": -5.35, "rev-vdW-DF2": -4.77, "optB88-vdW": -4.51, "spread": "0.84 eV (16%)"}, "vibrations": "calculated", "desorption": {"log10_prefactor_per_second_at_250_C": 20.0, "log10_rate_constant_per_second": {"r²SCAN+rVV10": [-44.3, -32.0, -23.7], "rev-vdW-DF2": [-37.4, -26.4, -19.0], "optB88-vdW": [-34.3, -23.9, -16.9], "spread": [10.0, 8.1, 6.8]}}}, "fastest_reaction_by_r²SCAN+rVV10_at_250_C": {"equation": "Mo(CO)₆ → Mo(CO)₅* + CO*", "doubts": ["Some of these results are doubtful; see the notes after them."], "sort": "scission of its Mo–CO bond", "lengths_at_its_top_Å": {"Mo–C, parting": 2.7}, "bader_charge_of_the_gas's_atoms_at_its_end_e": -3.06, "reaction_energy_eV": {"r²SCAN+rVV10": -5.92, "rev-vdW-DF2": -5.3, "optB88-vdW": -5.03, "spread": "0.89 eV (15%)"}, "vibrations": "calculated", "log10_prefactor_per_second_at_250_C": 12.5, "notes_on_the_results": {"doubts": ["One of its bonds parts where no saddle was located, so its saddle is that of another stage.", "Its reaction energy is that of a lower form of the product, to which no way was calculated."]}}, "notes_on_the_results": {"doubts": ["The bound molecule has a bond far longer than in the gas (Mo–C, by 22%), so it's only loosely called whole."]}}, "Si₃N₄": {"whole_molecule": {"held_by": "1 hydrogen bond between its O and the face's H", "shortest_distances_Å": {"its O to the face's H": 2.25}, "bader_charge_of_the_bound_molecule_e": -0.04, "binding_energy_eV": {"r²SCAN+rVV10": -0.55, "rev-vdW-DF2": -0.41, "optB88-vdW": -0.62, "HSE06-D3(BJ)": -0.67, "ωB97M-V": -0.6, "spread": "0.26 eV (47%)"}, "vibrations": "calculated", "desorption": {"log10_prefactor_per_second_at_250_C": 16.8, "log10_rate_constant_per_second": {"r²SCAN+rVV10": [11.6, 12.6, "at once"], "rev-vdW-DF2": ["at once", "at once", "at once"], "optB88-vdW": [10.7, 11.9, 12.7], "HSE06-D3(BJ)": [10.1, 11.4, 12.3], "ωB97M-V": [10.9, 12.1, 12.8]}}}, "fastest_reaction_by_r²SCAN+rVV10_at_250_C": {"equation": "Mo(CO)₆ → Mo(CO)₅* + CO", "sort": "loss of its CO to the gas", "lengths_at_its_top_Å": {"Mo–C, parting": 2.66, "Mo–N, forming": 2.89}, "reaction_energy_with_the_by_product_in_the_gas_eV": {"r²SCAN+rVV10": -0.04, "rev-vdW-DF2": 0.04, "optB88-vdW": -0.15, "HSE06-D3(BJ)": -0.2, "ωB97M-V": -0.19, "spread": "0.24 eV"}, "desorption_barrier_of_the_by_product_eV": {"r²SCAN+rVV10": 0.32, "rev-vdW-DF2": 0.29, "optB88-vdW": 0.37, "HSE06-D3(BJ)": 0.35, "ωB97M-V": 0.32, "spread": "0.08 eV (25%)"}, "vibrations": "calculated", "log10_prefactor_per_second_at_250_C": 12.6}, "other_reactions": [{"equation": "Mo(CO)₆ → MoC₆O₆(NH₂)*, with what it took from the face in brackets", "doubts": ["Some of these results are doubtful; see the notes after them."], "r²SCAN+rVV10": {"reaction_energy_eV": -0.6}, "notes_on_the_results": {"doubts": ["Its reaction energy is that of a lower form of the product, to which no way was calculated."]}}]}}, "inhibitor_on_the_clean_surfaces": {"Mo(110)": {"cell": "1.12 nm², 64 atoms before the gas, 3×3 k-points and 510 eV", "whole_molecule": {"held_by": "9 bonds between its C and the face's Mo and 4 bonds between its N and the face's Mo", "shortest_distances_Å": {"its C to the face's Mo": 2.19, "its N to the face's Mo": 2.18}, "its_most_stretched_bond": "N–N, by 11%", "bader_charge_of_the_bound_molecule_e": -1.73, "binding_energy_eV": {"r²SCAN+rVV10": -4.09, "rev-vdW-DF2": -3.72, "optB88-vdW": -3.49, "spread": "0.60 eV (15%)"}, "vibrations": "calculated", "desorption": {"log10_prefactor_per_second_at_250_C": 19.5, "log10_rate_constant_per_second": {"r²SCAN+rVV10": [-29.9, -20.4, -14.0], "rev-vdW-DF2": [-25.4, -16.8, -11.0], "optB88-vdW": [-22.7, -14.6, -9.2], "spread": [7.2, 5.8, 4.8]}}}, "fastest_reaction_by_r²SCAN+rVV10_at_250_C": {"equation": "benzotriazole → C₆H₅N₃*, with its ring open", "sort": "scission of its N–N bond", "lengths_at_its_top_Å": {"N–N, parting": 1.85}, "bader_charge_of_the_gas's_atoms_at_its_end_e": -2.26, "vibrations": "calculated", "log10_prefactor_per_second_at_250_C": 13.3}, "other_reactions": [{"equation": "benzotriazole → C₆H₄N₃* + H*, by C–H scission"}, {"equation": "benzotriazole → C₆H₄N₃* + H*, by N–H scission", "doubts": ["Some of these results are doubtful; see the notes after them."], "notes_on_the_results": {"doubts": ["Its reaction energy is that of a lower form of the product, to which no way was calculated."]}}]}, "Si₃N₄": {"whole_molecule": {"held_by": "1 hydrogen bond between its H and the face's N and 1 hydrogen bond between its N and the face's H", "shortest_distances_Å": {"its H to the face's N": 1.96, "its N to the face's H": 2.17}, "bader_charge_of_the_bound_molecule_e": -0.03, "binding_energy_eV": {"r²SCAN+rVV10": -1.09, "rev-vdW-DF2": -1.03, "optB88-vdW": -1.2, "HSE06-D3(BJ)": -1.16, "ωB97M-V": -1.14, "spread": "0.17 eV (16%)"}, "vibrations": "calculated", "desorption": {"log10_prefactor_per_second_at_250_C": 17.1, "log10_rate_constant_per_second": {"r²SCAN+rVV10": [5.5, 7.7, 9.2], "rev-vdW-DF2": [6.1, 8.2, 9.7], "optB88-vdW": [4.1, 6.7], "HSE06-D3(BJ)": [4.5, 7.0, 8.6], "ωB97M-V": [4.8, 7.2, 8.8]}}}, "fastest_reaction_by_r²SCAN+rVV10_at_250_C": {"equation": "NH₂* + benzotriazole → C₆H₄N₃* + NH₃", "doubts": ["Some of these results are doubtful; see the notes after them."], "sort": "condensation of its N–H with the face's N–H group", "lengths_at_its_top_Å": {"N–H, parting": 2.52, "H–N, forming": 1.01, "Si–N, forming": 1.85}, "desorption_barrier_of_the_by_product_eV": {"r²SCAN+rVV10": 0.53, "rev-vdW-DF2": 0.49, "optB88-vdW": 0.54, "HSE06-D3(BJ)": 0.54, "ωB97M-V": 0.52, "spread": "0.05 eV (9%)"}, "vibrations": "calculated", "log10_prefactor_per_second_at_250_C": 12.9, "notes_on_the_results": {"doubts": ["Its saddle is very loose, or another motion's."]}}, "other_reactions": [{"equation": "benzotriazole → C₆H₄N₃* + H*, by N–H scission, opening one of the face's Si–N bonds", "notes_on_the_results": {"doubts": ["At 250 °C its product mostly falls back."]}}]}}, "inhibitor_layers": {"Mo(110)": {"form": "a layer of C₆H₅N₃ from benzotriazole, held by N–Mo and C–Mo bonds (benzotriazole → C₆H₅N₃*)", "molecules_in_the_cell": 3, "molecules_per_nm2": 2.0, "bonds_to_the_face": {"C–Mo": {"for_each_molecule": 8.0, "mean_Å": 2.45}, "N–Mo": {"for_each_molecule": 6.3, "mean_Å": 2.16}}, "share_of_the_face_hidden_from_above": 0.85, "widest_opening_from_above_Å": 1.9, "widest_opening_with_one_missing_Å": 7.2, "energy_of_adding_the_first_eV": {"r²SCAN+rVV10": -6.18, "rev-vdW-DF2": -5.77, "optB88-vdW": -5.56, "spread": "0.62 eV (10%)"}}, "Si₃N₄": {"form": "a layer of C₆H₄N₃ from benzotriazole, held by N–Si bonds, in place of some of the face's NH₂ (benzotriazole + NH₂* → C₆H₄N₃* + NH₃)", "molecules_in_the_cell": 4, "molecules_per_nm2": 3.4, "height_Å": 5.2, "bonds_to_the_face": {"N–Si": {"for_each_molecule": 1.0, "mean_Å": 1.82}}, "hydrogen_bonds": {"the face's N–H to its N": {"for_each_molecule": 1.0, "mean_Å": 2.01}}, "share_of_the_face_hidden_from_above": 0.81, "widest_opening_from_above_Å": 2.6, "widest_opening_with_one_missing_Å": 3.7, "face's_protons_left_in_the_cell": {"N–H": 7}, "energy_of_adding_the_first_eV": {"r²SCAN+rVV10": -0.5, "rev-vdW-DF2": -0.49, "optB88-vdW": -0.61, "HSE06-D3(BJ)": -0.56, "ωB97M-V": -0.54, "spread": "0.12 eV (24%)"}, "loss_by_heat": {"equation": "C₆H₄N₃* + H* → benzotriazole", "doubts": ["Some of these results are doubtful; see the notes after them."], "reaction_energy_with_the_by_product_in_the_gas_eV": {"r²SCAN+rVV10": 3.75, "rev-vdW-DF2": 3.48, "optB88-vdW": 3.74, "HSE06-D3(BJ)": 3.89, "ωB97M-V": 3.9, "spread": "0.42 eV (11%)"}, "vibrations": "calculated", "log10_rate_per_molecule_per_second": {"r²SCAN+rVV10": [-28.1, -19.4, -13.6], "rev-vdW-DF2": [-24.3, -16.5, -11.4], "optB88-vdW": [-27.7, -19.0, -13.2], "HSE06-D3(BJ)": [-30.2, -21.1, -15.0], "ωB97M-V": [-30.6, -21.4, -15.2], "spread": [6.3, 4.9, 3.8]}, "notes_on_the_results": {"doubts": ["Its path passes through a minimum at -0.18 eV in r²SCAN+rVV10, and its rate includes the wait there, with another state's vibrations standing in for that minimum's.", "Its saddle is very loose, or another motion's.", "The layer is crowded, in that its weakest molecule gains 0.5 eV less than a lone one in r²SCAN+rVV10. Any one molecule's loss can relieve that, so a fast loss may only thin the layer."]}}, "loss_by_H₂": {"equation": "C₆H₄N₃* + H₂ → benzotriazole + H*", "doubts": ["Some of these results are doubtful; see the notes after them."], "reaction_energy_with_the_by_product_in_the_gas_eV": {"r²SCAN+rVV10": 1.2, "rev-vdW-DF2": 1.09, "optB88-vdW": 1.36, "HSE06-D3(BJ)": 1.19, "ωB97M-V": 1.32, "spread": "0.27 eV (22%)"}, "vibrations": "calculated", "log10_rate_per_molecule_per_second": {"r²SCAN+rVV10": [-24.1, -18.9, -15.3], "rev-vdW-DF2": [-23.6, -18.5, -15.0], "optB88-vdW": [-24.5, -19.2, -15.6], "HSE06-D3(BJ)": [-23.7, -18.5, -15.1], "ωB97M-V": [-26.4, -20.7, -16.9], "spread": [2.2, 1.9]}, "notes_on_the_results": {"doubts": ["The layer is crowded, in that its weakest molecule gains 0.5 eV less than a lone one in r²SCAN+rVV10. Any one molecule's loss can relieve that, so a fast loss may only thin the layer."]}}}}, "precursor_on_a_full_layer": {"Si₃N₄": {"not_searched": ["The products of a reaction in which the face's Si–N bond parts didn't keep their bonds as DFT relaxed them."], "whole_molecule": {"held_by": "no bond or hydrogen bond, going by distances", "shortest_distances_Å": {"its O to an inhibitor's H": 2.5}, "height_of_its_Mo_above_the_undisturbed_layer's_highest_heavy_atom_Å": 1.2, "bader_charge_of_the_bound_molecule_e": -0.05, "binding_energy_eV": {"r²SCAN+rVV10": -0.64, "rev-vdW-DF2": -0.5, "optB88-vdW": -0.81, "HSE06-D3(BJ)": -0.7, "ωB97M-V": -0.7, "spread": "0.31 eV (48%)"}, "vibrations": "estimated", "desorption": {"log10_prefactor_per_second_at_250_C": 16.4, "log10_rate_constant_per_second": {"r²SCAN+rVV10": [10.1, 11.3, 12.1], "rev-vdW-DF2": [11.7, 12.7, "at once"], "optB88-vdW": [8.1, 9.7, 10.8], "HSE06-D3(BJ)": [9.4, 10.8, 11.7], "ωB97M-V": [9.4, 10.8, 11.7], "spread": [3.6, 3.0, null]}}}, "fastest_reaction_by_r²SCAN+rVV10_at_250_C": {"equation": "[C₆H₄N₃]* + Mo(CO)₆ → [C₆H₄N₃]Mo(CO)₅* + CO, where the inhibitor's group is in square brackets", "doubts": ["Its by-product was started where a simple model of dispersion holds it well, so it may bind more strongly elsewhere on the surface.", "Some of these results are doubtful; see the notes after them."], "sort": "an attack at a lone pair of the inhibitor's N", "lengths_at_its_top_Å": {"Mo–C, parting": 2.81, "Mo–N, forming": 2.76}, "reaction_energy_with_the_by_product_in_the_gas_eV": {"r²SCAN+rVV10": 0.65, "rev-vdW-DF2": 0.79, "optB88-vdW": 0.45, "HSE06-D3(BJ)": 0.61, "ωB97M-V": 0.43, "spread": "0.36 eV (55%)"}, "desorption_barrier_of_the_by_product_eV": {"r²SCAN+rVV10": 0.17, "rev-vdW-DF2": 0.14, "optB88-vdW": 0.21, "HSE06-D3(BJ)": 0.17, "ωB97M-V": 0.18, "spread": "0.07 eV (41%)"}, "vibrations": "estimated", "log10_prefactor_per_second_at_250_C": 11.7, "notes_on_the_results": {"doubts": ["Other bonds changed too, or an inhibitor was pushed up, and the energies include that."]}}}}, "precursor_on_a_layer_with_one_molecule_missing": {"Mo(110)": {"cell": "1.54 nm², with 116 atoms in the slab and its layer, 2×2 k-points and a cutoff of 540 eV", "doubts": ["Some of these results are doubtful; see the notes after them."], "not_searched": ["No further reaction was searched, since in the learned potential the precursor reacts freely with the face itself.", "The products of scission of its Mo–CO bond didn't keep their bonds as DFT relaxed them."], "whole_molecule": {"held_by": "bonding of its C to the face's Mo, bonding of its O to the face's Mo, bonding of its Mo to the face's Mo and hydrogen bonding of its O to an inhibitor's H", "shortest_distances_Å": {"its C to the face's Mo": 2.12}, "height_of_its_Mo_above_the_undisturbed_layer's_highest_heavy_atom_Å": 0.1, "bader_charge_of_the_bound_molecule_e": -3.34, "binding_energy_eV": {"r²SCAN+rVV10": -5.37, "rev-vdW-DF2": -4.81, "optB88-vdW": -4.56, "spread": "0.81 eV (15%)"}, "vibrations": "estimated", "desorption": {"log10_prefactor_per_second_at_250_C": 19.7, "log10_rate_constant_per_second": {"r²SCAN+rVV10": [-43.8, -31.6, -23.4], "rev-vdW-DF2": [-37.0, -26.2, -18.8], "optB88-vdW": [-34.0, -23.8, -16.8], "spread": [7.8, 6.6]}}}, "fastest_reaction_by_r²SCAN+rVV10_at_250_C": {"equation": "Mo(CO)₆ → its products* (Mo–C parted)", "doubts": ["Some of these results are doubtful; see the notes after them."], "sort": "the reaction of a pose as DFT relaxed it", "reaction_energy_eV": {"r²SCAN+rVV10": -4.53, "rev-vdW-DF2": -3.94, "optB88-vdW": -3.76, "spread": "0.77 eV (17%)"}, "vibrations": "estimated", "notes_on_the_results": {"doubts": ["No barrier was found on the path to its product. By r²SCAN+rVV10 at 250 °C its product mostly falls back, so its rate rests on the assumed further step, and would be higher if that is quicker.", "That nothing hinders its way from the gas is the learned potential's finding alone."]}}, "notes_on_the_results": {"doubts": ["It counts as whole here, but has taken so much charge from the surface that it has all but reacted."]}}, "Si₃N₄": {"whole_molecule": {"held_by": "no bond or hydrogen bond, going by distances", "shortest_distances_Å": {"its O to the face's H": 2.44}, "height_of_its_Mo_above_the_undisturbed_layer's_highest_heavy_atom_Å": -0.7, "bader_charge_of_the_bound_molecule_e": -0.05, "binding_energy_eV": {"r²SCAN+rVV10": -0.69, "rev-vdW-DF2": -0.54, "optB88-vdW": -0.89, "HSE06-D3(BJ)": -0.75, "ωB97M-V": -0.78, "spread": "0.35 eV (51%)"}, "vibrations": "estimated", "desorption": {"log10_prefactor_per_second_at_250_C": 16.4, "log10_rate_constant_per_second": {"r²SCAN+rVV10": [9.5, 10.8, 11.7], "rev-vdW-DF2": [11.3, 12.3, 13.0], "optB88-vdW": [7.1, 8.9, 10.1], "HSE06-D3(BJ)": [8.9, 10.3, 11.3], "ωB97M-V": [8.5, 10.0, 11.0], "spread": [3.4, 2.9]}}}, "other_reactions": [{"equation": "Mo(CO)₆ → Mo(CO)₅* + CO", "r²SCAN+rVV10": {"reaction_energy_with_the_by_product_in_the_gas_eV": 0.28}}]}}, "run_times": {"about": "Measured hours of all the calculations that this pair draws on, most of which other records share. A card is a GPU.", "programs": ["dft", "dft", "PET-MAD-S 1.6.0", "simple-dftd3 1.7"], "r²SCAN+rVV10": {"core_hours": 715.88}, "rev-vdW-DF2": {"core_hours": 92.01}, "optB88-vdW": {"core_hours": 90.37}, "HSE06-D3(BJ)": {"core_hours": 34.12, "card_hours": 0.15}, "ωB97M-V": {"core_hours": 87.52, "card_hours": 0.29}, "searches, and other runs": {"core_hours": 513.78, "card_hours": 0.29}}}